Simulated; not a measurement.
{"material": "Fm-3m ErAs(100) on Pm-3m YPt₃(100)", "family": "joints between two conductors", "design": {"substrate": "YPt3", "film": "ErAs", "fit": 1}, "method": "One abrupt interface between two stoichiometric slabs in vacuum, at 0 K, with the film strained to the substrate. Indices are on the axes of each space group's standard setting. Each crystal was relaxed beforehand in r²SCAN+rVV10 in VASP. The learned potential PET-MAD ranked its faces and endings, and with D3 chose the arrangement, and but for magnetic metals and some other magnets set the film's thinning and inner displacements and each slab's far face, which DFT holds as they are. r²SCAN+rVV10 in our DFT code (PAW, 480 eV, dipole correction) relaxed up to 6 Å on each side of the interface, and the same atoms of each slab alone, for up to three pairs of endings. The values are those of the pair with the highest work of separation less the cost of its two cuts, which is the potential's less what the bare slabs gain in DFT.", "check_against_measurements": {"summary": "The works were compared with published values for 30 pairs. The 6 pairs of solid elements, whose values rest on estimated surface energies, were 0.27 J/m² off (root mean square), but the 24 of a metal on a carbide, nitride or boride, mostly measured as liquid drops and then raised by 28% (the median by which the solid metals' calculated surface energies exceed their liquids' measured surface tensions), were 1.3 J/m² too high on average, and their differences hardly beat predicting none (1.15 against 1.26 J/m²). The work functions of 41 faces, nearly all of elements, were 0.31 eV off, and 0.11 eV too low on average. Works between other compounds, and the distance, are unchecked. About a fifth of the library was added after this comparison: most of its magnets, ordered alloys and semimetals, every crystal of over 24 atoms, and those with Pr, Nd or a noble gas.", "properties": {"work of separation": {"bar": "missed, with an error in a change of 1.18 J/m², against a bar of 0.45 and 1.44 for predicting no change", "least_change_taken_as_resolved": "1.45 J/m²"}, "contact potential": {"bar": "missed, with an error in a change of 0.41 eV, against a bar of 0.30 and 0.82 for predicting no change", "least_change_taken_as_resolved": "0.45 eV"}}}, "known_limit": "Where our DFT code holds a lanthanide's 4f shell in the core, it uses pslibrary's PAW files with an added f projector. That projector was set by agreement with VASP, so a repeat in VASP isn't wholly independent.", "warnings": ["The 4f electrons of Er are held in the core, as for a trivalent atom, by pslibrary's PAW files with an added f projector that was set by agreement with VASP.", "Nothing tests whether the two crystals would react, or whether this interface could be grown. Other faces, endings or oxygen contents can give very different values."], "caution": "Some of these results are doubtful; see the notes after them.", "substrate": {"formula": "YPt3", "space_group": "Pm-3m", "lattice_lengths_A": [4.088, 4.088, 4.088], "face": "(100)", "cells_in_the_ending": 1, "outer_planes_before_relaxing": "Pt₂, YPt at 2.0 Å", "bare_work_function_eV": 5.33}, "film": {"formula": "ErAs", "space_group": "Fm-3m", "lattice_lengths_A": [5.739, 5.739, 5.739], "face": "(100)", "cells_in_the_ending": 1, "outer_planes_before_relaxing": "ErAs, ErAs at 2.9 Å", "note": "The lattice lengths are the unstrained crystal's, and the bare levels the strained film's.", "bare_work_function_eV": 4.1}, "fit": "1 cell of ErAs(100) on 1 of YPt₃(100), with [01-1] along [010], in 16.7 Å² and 22 atoms; the film is strained by +0.8% and +0.8% in the plane and +0.0% along its normal", "values": {"work_of_separation_J_per_m2": 3.22, "shortest_distance_across_A": 2.73, "contact_potential_eV": -1.23}, "standard_errors": {"contact_potential_eV": 0.06}, "definitions": {"work_of_separation_J_per_m2": "The energy to part the interface into two relaxed slabs, with the film still strained.", "shortest_distance_across_A": "The shortest distance between an atom of the substrate and one of the film.", "contact_potential_eV": "The film's work function less the substrate's, on the bare faces that join.", "standard_errors": "Rough allowances for tied endings, a field in a slab, charge in r²SCAN's bands or a semimetal's gap on the k-mesh. They aren't statistical, and leave out the method's own error."}, "search": ["the learned potential PET-MAD, with D3's dispersion, relaxed 32 placings of 2 pairs of endings, and has a work of separation of 2.94 J/m² for this one", "YPt₃ ends, before relaxing and in one cell of its face, in Pt₂, YPt at 2.0 Å", "ErAs ends, before relaxing and in one cell of its face, in ErAs, ErAs at 2.9 Å", "the potential has no spin, and was given Y in place of Er"], "other_endings": ["in the same DFT with YPt₃ ending in YPt, Pt₂ at 2.0 Å, which ranks 1.13 J/m² behind: contact potential +0.10 eV and work of separation 2.07 J/m² (its joined cell's furthest atom, of Y, moved 0.16 Å)"], "bonding": "shortest distance across 2.73 Å (As–Pt, the film's atom first); contacts within 1.17 times their covalent radii and 0.7 Å of both atoms' shortest: As–Pt 23.9 per nm² at 2.73 Å, Er–Pt 23.9 per nm² at 2.89–2.90 Å", "structure": {"cell_A": [[4.088, 0.0, 0.0], [0.0, 4.088, 0.0], [0.0, 0.0, 38.4]], "symbols": "Y Pt Pt Pt Y Pt Pt Pt Y Pt Pt Pt Er As Er As Er As Er As Er As", "substrate_atoms": 12, "positions_from_the_learned_potential_A": [[4.09, 0.0, 7.17], [2.04, 2.05, 7.48], [0.0, 2.05, 9.36], [2.04, 0.0, 9.36], [4.09, 0.0, 11.42], [2.04, 2.05, 11.45], [0.0, 2.04, 13.47], [2.04, 4.09, 13.47], [0.0, 4.08, 15.48], [2.05, 2.04, 15.52], [0.0, 2.03, 17.57], [2.04, 4.08, 17.57], [4.07, 4.06, 31.09], [2.03, 2.02, 31.23], [2.03, 2.01, 28.29], [4.07, 4.06, 28.26], [4.08, 4.06, 25.37], [2.03, 2.01, 25.37], [2.03, 2.02, 22.47], [4.07, 4.06, 22.51], [4.08, 4.07, 19.69], [2.03, 2.02, 19.43]], "relaxed_positions_A": [[4.09, 0.0, 7.17], [2.04, 2.05, 7.48], [0.0, 2.05, 9.36], [2.04, 0.0, 9.36], [4.09, 0.0, 11.42], [2.04, 2.05, 11.45], [-0.0, 2.04, 13.48], [2.04, 4.09, 13.48], [-0.0, 4.09, 15.46], [2.04, 2.04, 15.53], [-0.0, 2.04, 17.57], [2.04, 4.08, 17.57], [4.08, 4.08, 30.96], [2.04, 2.03, 31.1], [2.04, 2.03, 28.16], [4.08, 4.08, 28.13], [4.08, 4.07, 25.24], [2.04, 2.03, 25.24], [2.04, 2.03, 22.39], [4.08, 4.08, 22.41], [4.08, 4.08, 19.62], [2.04, 2.04, 19.38]], "largest_force_eV_per_A": 0.016}, "notes_on_the_results": {"warnings": ["ErAs has few states at its Fermi level, which its faces, strain or doping can therefore move, and it's calculated without spin–orbit coupling. On this k-mesh its slab shows a gap of 0.12 eV, within which that level is unsure, and the standard errors allow half of it."]}, "run_times": ["structure search with the learned potential PET-MAD and D3 (22 atoms): 71 s on 16 vCPUs (AMD EPYC).", "r²SCAN+rVV10 relaxation of a slab in our DFT code, 5 runs (10 to 22 atoms): 28 to 142 s each on 16 vCPUs (AMD EPYC, Intel Xeon).", "r²SCAN+rVV10 single point of a slab in our DFT code, 5 runs (10 to 22 atoms): 18 to 147 s each on 16 vCPUs (AMD EPYC, Intel Xeon)."]}